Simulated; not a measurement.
{"formula": "FeRh3", "space_group": "P6_3/mmc", "property": "relaxed structure and formation energy", "method": {"name": "r²SCAN", "program": "dft", "known_error": "On magnetic metals in our tests, it missed measured formation enthalpies by 0.08 eV per atom and volumes by 2% on average. Its competing phases and elements may have used any of our builds. Put on one zero, their energies agreed within 0.13 meV per atom in nine of ten, but about one magnetic run in fifty ended in another state."}, "notes": ["A learned potential took the relaxation's first steps, and DFT finished it. No distortion of lower symmetry was looked for, except any that an order of spins or orbitals brings, so the crystal may be unstable against one.", "The hull is built from a list of measured and predicted phases of these elements, in the same method. Most of those were relaxed by a learned potential and then loosely by DFT, which in a few left the potential's cell as it was.", "In our tests the cohesive energies of 22 transition metals missed by 0.4 eV per atom on average, and a compound carries its elements' errors in proportion.", "The states at the Fermi level are averaged over about 0.1 eV.", "The formation energy is relative to ferromagnetic bcc Fe and fcc Rh.", "The relaxed crystal is itself among the listed phases, one from the Materials Project.", "r²SCAN puts the magnetic metals Cr, Fe and Co too low in energy beside many of their compounds, so one that has been made can seem unstable, most of all where that element is among its competing phases. In our tests, the formation energies of CoSb, Co₂P, Zr₂Co, HfCo₂, FeGe, FeSi and Cr₃Si lay about 0.1 to 0.2 eV per atom above measured ones, but those of Pt's alloys with Cr or Fe (CrPt₃, FePt, FePt₃ and Fe₃Pt) lay about as far below.", "r²SCAN can give a metal moments that are too large, or that the real one lacks, and can choose the wrong order."], "caution": "Some of these results are doubtful; see the notes after them.", "values": {"formation_energy_eV_per_atom": -0.101, "energy_above_hull_meV_per_atom": 20, "cohesive_energy_eV_per_atom": 5.35, "band_gap_eV": 0.0, "states_at_fermi_level_per_eV_per_atom": 0.7, "unenhanced_sommerfeld_coefficient_mJ_per_K2_per_mol_of_atoms": 1.65, "density_g_per_cm3": 11.25, "volume_Å3_per_atom": 13.46, "magnetic_order": "antiferromagnetic", "kind_of_order_is_decided_in_this_method": true, "net_moment_μB_per_formula_unit": 0.0, "dimensions_of_bonding": 3, "is_polar": false, "nearest_neighbours_Å": {"Fe–Rh": 2.65}, "neighbours": {"Fe": "12 Rh (6 at 2.65 and 6 at 2.68 Å) [anticuboctahedron]", "Rh": "4 Fe (2 at 2.65 and 2 at 2.68 Å) and 8 Rh (6 at 2.66 and 2 at 2.70 Å) [anticuboctahedron]"}, "shortest_distances_of_other_pairs_Å": {"Fe–Fe": 3.78}, "lowest_mixture_of_other_formulas": [{"formula": "FeRh7", "space_group": "Fm-3m", "share_of_atoms": 0.667, "formation_energy_eV_per_atom": -0.065, "structure_is_from": "Alexandria"}, {"formula": "FeRh", "space_group": "Pm-3m", "share_of_atoms": 0.333, "formation_energy_eV_per_atom": -0.235, "structure_is_from": "the Materials Project"}], "energy_above_that_mixture_meV_per_atom": 20}, "structure": {"cell": {"a": 5.366, "c": 4.317}, "sites": [["Fe", "2c", "1/3", "2/3", 0.25], ["Rh", "6h", 0.832, 0.664, 0.25]], "relaxed_in": "r²SCAN", "before_relaxation": {"source": "a calculated one from the Materials Project", "space_group": "P6_3/mmc", "cell": {"a": 5.353, "c": 4.314}, "sites": [["Fe", "2c", "1/3", "2/3", 0.25], ["Rh", "6h", 0.8322, 0.6644, 0.25]]}}, "notes_on_the_results": {"notes": ["Another structure of this formula, one built by analogy with a form of FeIr₃, in space group Pm-3m, lies 1 meV per atom above the crystal, which counts as a tie, and has nearly the same volume."]}, "run_times": {"relaxation_and_ground_state": ["r²SCAN single point, 8 runs: from 6 s (8 atoms, 576 k-points, light settings) to 49 s (16 atoms, 864 k-points, spin-polarised) on 4 vCPUs, summing to 2.5 min.", "r²SCAN single point, 7 runs (spin-polarised): from 5 s (16 atoms, 320 k-points, light settings) to 89 s (32 atoms, 432 k-points) on 16 vCPUs (AMD EPYC), summing to 3.0 min.", "r²SCAN relaxation, 3 runs (8 atoms, spin-polarised): from 27 s (441 k-points, 4 steps) to 32 s (441 k-points, 6 steps) on 4 vCPUs (Intel Xeon), summing to 88 s.", "r²SCAN relaxation, 2 runs (spin-polarised): 31 s (16 atoms, 864 k-points, 4 steps) and 1.8 min (32 atoms, 96 k-points, 6 steps) on 16 vCPUs (AMD EPYC).", "r²SCAN relaxation (16 atoms, 180 k-points, spin-polarised, 6 steps): 4 s on one H100 GPU.", "r²SCAN single point (8 atoms, 576 k-points, spin-polarised, light settings): 17 s on 4 vCPUs (AMD EPYC 9R45).", "r²SCAN single point with band energies (32 atoms, 432 k-points, bands at 128 k-points, spin-polarised): 7 s on one H100 GPU.", "Together these used 1.7 vCPU-hours and 11 s of an H100."]}}